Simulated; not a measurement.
{"material": "Pmmn Cu₃Sn(021) on P-3m1 Sb₂Te(0001)", "family": "joints between two conductors", "design": {"substrate": "Sb2Te", "film": "Cu3Sn", "fit": 1}, "method": "One abrupt interface between two stoichiometric slabs in vacuum, at 0 K, with the film strained to the substrate. Indices are on the axes of each space group's standard setting. Each crystal was relaxed beforehand in r²SCAN+rVV10 in VASP. The learned potential PET-MAD ranked its faces and endings, and with D3 chose the arrangement, and but for magnetic metals and some other magnets set the film's thinning and inner displacements and each slab's far face, which DFT holds as they are. r²SCAN+rVV10 in our DFT code (PAW, 480 eV, dipole correction) relaxed up to 6 Å on each side of the interface, and the same atoms of each slab alone, for up to three pairs of endings. The values are those of the pair with the highest work of separation less the cost of its two cuts, which is the potential's less what the bare slabs gain in DFT.", "check_against_measurements": {"summary": "The works were compared with published values for 30 pairs. The 6 pairs of solid elements, whose values rest on estimated surface energies, were 0.27 J/m² off (root mean square), but the 24 of a metal on a carbide, nitride or boride, mostly measured as liquid drops and then raised by 28% (the median by which the solid metals' calculated surface energies exceed their liquids' measured surface tensions), were 1.3 J/m² too high on average, and their differences hardly beat predicting none (1.15 against 1.26 J/m²). The work functions of 41 faces, nearly all of elements, were 0.31 eV off, and 0.11 eV too low on average. Works between other compounds, and the distance, are unchecked. About a fifth of the library was added after this comparison: most of its magnets, ordered alloys and semimetals, every crystal of over 24 atoms, and those with Pr, Nd or a noble gas.", "properties": {"work of separation": {"bar": "missed, with an error in a change of 1.18 J/m², against a bar of 0.45 and 1.44 for predicting no change", "least_change_taken_as_resolved": "1.45 J/m²"}, "contact potential": {"bar": "missed, with an error in a change of 0.41 eV, against a bar of 0.30 and 0.82 for predicting no change", "least_change_taken_as_resolved": "0.45 eV"}}}, "warnings": ["Nothing tests how far the two crystals would react in time, or whether this interface could be grown. Other faces, endings or oxygen contents can give very different values."], "caution": "Some of these results are doubtful; see the notes after them.", "substrate": {"formula": "Sb2Te", "space_group": "P-3m1", "lattice_lengths_A": [4.316, 4.316, 17.768], "face": "(0001)", "cells_in_the_ending": 1, "outer_planes_before_relaxing": "Sb, Sb at 1.5 Å", "on_the_relaxed_bare_face": "each element's outermost atom lies at a depth of 0.0 Å for Sb and 7.9 Å for Te", "bare_work_function_eV": 4.34}, "film": {"formula": "Cu3Sn", "space_group": "Pmmn", "lattice_lengths_A": [4.282, 5.459, 4.757], "face": "(021)", "cells_in_the_ending": 1, "outer_planes_before_relaxing": "Cu₃Sn, Cu₃Sn at 0.9 Å, Cu₃Sn at 2.4 Å", "on_the_relaxed_bare_face": "each element's outermost atom lies at a depth of 0.0 Å for Sn and 0.2 Å for Cu", "note": "The lattice lengths are the unstrained crystal's, and the bare levels the strained film's.", "bare_work_function_eV": 4.54}, "fit": "2 cells of Cu₃Sn(021) on 6 of Sb₂Te(0001), with [100] along [11-20], in 96.8 Å² and 134 atoms; the film is strained by +2.2% and +0.8% in the plane and −1.7% along its normal", "values": {"work_of_separation_J_per_m2": 0.73, "shortest_distance_across_A": 2.58, "contact_potential_eV": 0.2}, "standard_errors": {"contact_potential_eV": 0.1}, "definitions": {"work_of_separation_J_per_m2": "The energy to part the interface into two relaxed slabs, with the film still strained.", "shortest_distance_across_A": "The shortest distance between an atom of the substrate and one of the film.", "contact_potential_eV": "The film's work function less the substrate's, on the bare faces that join.", "standard_errors": "Rough allowances for tied endings, a field in a slab, charge in r²SCAN's bands or a semimetal's gap on the k-mesh. They aren't statistical, and leave out the method's own error."}, "search": ["the learned potential PET-MAD, with D3's dispersion, relaxed 32 placings of 2 pairs of endings, and has a work of separation of 1.04 J/m² for this one", "Sb₂Te ends, before relaxing and in one cell of its face, in Sb, Sb at 1.5 Å", "Cu₃Sn ends, before relaxing and in one cell of its face, in Cu₃Sn, Cu₃Sn at 0.9 Å, Cu₃Sn at 2.4 Å"], "other_endings": ["in the same DFT with Sb₂Te ending in Te, Sb at 1.7 Å, which ranks 0.13 J/m² behind: contact potential +0.14 eV and work of separation 0.61 J/m², with a bare work function of 4.40 eV for Sb₂Te and Cu–Te nearest across (its joined cell's furthest atom, of Te, moved 0.22 Å)"], "bonding": "shortest distance across 2.58 Å (Cu–Sb, the film's atom first); contacts within 1.17 times their covalent radii and 0.7 Å of both atoms' shortest: Cu–Sb 12.4 per nm² at 2.58–3.02 Å, Sn–Sb 2.1 per nm² at 2.94–2.95 Å", "structure": {"cell_A": [[4.316, 0.0, 0.0], [0.0, 22.425, 0.0], [0.0, 0.0, 40.32]], "symbols": "Te Sb Te Sb Te Sb Sb Sb Sb Te Sb Te Sb Te Sb Sb Sb Sb Te Sb Te Sb Te Sb Sb Sb Sb Te Sb Te Sb Te Sb Sb Sb Sb Te Sb Te Sb Te Sb Sb Sb Sb Te Sb Te Sb Te Sb Sb Sb Sb Cu Cu Sn Cu Cu Sn Cu Cu Cu Cu Sn Cu Cu Sn Cu Cu Cu Cu Sn Cu Cu Sn Cu Cu Cu Cu Sn Cu Cu Sn Cu Cu Cu Cu Sn Cu Cu Sn Cu Cu Cu Cu Sn Cu Cu Sn Cu Cu Cu Cu Sn Cu Cu Sn Cu Cu Cu Cu Sn Cu Cu Sn Cu Cu Cu Cu Sn Cu Cu Sn Cu Cu Cu Cu Sn Cu Cu Sn Cu Cu", "substrate_atoms": 54, "positions_from_the_learned_potential_A": [[0.0, 2.49, 6.57], [2.16, 1.25, 8.25], [0.0, 0.0, 10.21], [0.0, 2.49, 12.13], [2.16, 1.25, 13.82], [0.0, 0.0, 16.37], [0.0, 2.49, 17.94], [2.12, 1.18, 20.1], [4.3, 22.29, 21.71], [2.16, 6.23, 6.57], [0.0, 4.99, 8.25], [2.16, 3.74, 10.21], [2.16, 6.23, 12.13], [4.32, 4.98, 13.82], [2.16, 3.74, 16.37], [2.12, 6.24, 17.89], [4.18, 5.01, 20.04], [2.0, 3.71, 21.5], [0.0, 9.97, 6.57], [2.16, 8.73, 8.25], [0.0, 7.48, 10.21], [0.0, 9.97, 12.13], [2.16, 8.72, 13.82], [0.0, 7.48, 16.37], [4.3, 9.96, 17.9], [1.9, 8.72, 20.01], [4.07, 7.59, 21.67], [2.16, 13.71, 6.57], [0.0, 12.46, 8.25], [2.16, 11.21, 10.21], [2.16, 13.7, 12.13], [4.32, 12.46, 13.82], [2.16, 11.21, 16.37], [2.16, 13.71, 17.94], [0.03, 12.39, 20.1], [2.17, 11.07, 21.72], [0.0, 17.44, 6.57], [2.16, 16.2, 8.25], [0.0, 14.95, 10.21], [0.0, 17.44, 12.13], [2.16, 16.2, 13.82], [0.0, 14.95, 16.37], [0.04, 17.45, 17.9], [2.3, 16.23, 20.04], [0.16, 14.92, 21.5], [2.16, 21.18, 6.57], [0.0, 19.94, 8.25], [2.16, 18.69, 10.21], [2.16, 21.18, 12.13], [0.0, 19.93, 13.82], [2.16, 18.69, 16.37], [2.17, 21.17, 17.9], [0.24, 19.93, 20.02], [2.38, 18.8, 21.67], [3.22, 2.31, 33.5], [3.22, 21.77, 33.41], [3.22, 18.98, 33.75], [3.22, 16.23, 33.44], [1.06, 14.88, 32.94], [1.06, 0.83, 33.25], [1.06, 20.5, 32.94], [1.06, 17.47, 32.93], [3.23, 20.47, 31.36], [3.22, 17.61, 31.3], [3.22, 14.8, 31.26], [3.23, 0.77, 31.32], [1.07, 21.88, 30.71], [1.07, 19.04, 30.69], [1.06, 16.31, 30.62], [1.07, 1.99, 30.63], [3.22, 16.35, 29.09], [3.23, 2.12, 29.06], [3.23, 21.78, 29.04], [3.23, 18.97, 29.06], [1.05, 17.64, 28.35], [1.05, 14.79, 28.42], [1.08, 0.83, 28.38], [1.07, 20.25, 28.26], [3.29, 0.91, 26.82], [3.23, 20.36, 26.72], [3.17, 17.66, 26.71], [3.17, 14.73, 26.81], [1.17, 2.19, 26.14], [1.11, 21.83, 26.07], [1.04, 19.11, 25.97], [0.95, 16.08, 26.11], [3.17, 19.25, 24.38], [2.99, 16.06, 24.6], [3.39, 2.17, 24.4], [3.28, 21.79, 24.35], [1.1, 20.51, 23.73], [0.78, 17.52, 23.79], [0.87, 14.79, 23.97], [1.23, 0.77, 23.81], [3.22, 13.53, 33.5], [3.22, 10.56, 33.41], [3.22, 7.77, 33.75], [3.22, 5.01, 33.44], [1.06, 3.67, 32.94], [1.06, 12.04, 33.25], [1.06, 9.29, 32.94], [1.06, 6.25, 32.93], [3.23, 9.25, 31.36], [3.22, 6.39, 31.3], [3.22, 3.59, 31.26], [3.23, 11.98, 31.32], [1.07, 10.66, 30.71], [1.07, 7.82, 30.69], [1.06, 5.1, 30.62], [1.07, 13.21, 30.63], [3.22, 5.14, 29.09], [3.23, 13.33, 29.06], [3.23, 10.56, 29.04], [3.23, 7.76, 29.06], [1.09, 6.42, 28.34], [1.09, 3.58, 28.42], [1.05, 12.04, 28.38], [1.07, 9.04, 28.26], [3.17, 12.12, 26.82], [3.22, 9.15, 26.72], [3.28, 6.45, 26.71], [3.29, 3.52, 26.8], [0.98, 13.4, 26.14], [1.03, 10.62, 26.06], [1.09, 7.89, 25.97], [1.18, 4.87, 26.11], [3.29, 8.03, 24.39], [3.46, 4.85, 24.6], [3.06, 13.38, 24.4], [3.17, 10.57, 24.35], [1.04, 9.3, 23.73], [1.35, 6.31, 23.8], [1.26, 3.58, 23.96], [0.9, 11.98, 23.8]], "relaxed_positions_A": [[0.0, 2.49, 6.57], [2.16, 1.25, 8.25], [0.0, 0.0, 10.21], [0.0, 2.49, 12.13], [2.16, 1.25, 13.82], [0.0, 0.0, 16.37], [-0.0, 2.49, 17.94], [2.17, 1.18, 20.13], [4.36, 22.33, 21.74], [2.16, 6.23, 6.57], [0.0, 4.99, 8.25], [2.16, 3.74, 10.21], [2.16, 6.23, 12.13], [4.32, 4.98, 13.82], [2.16, 3.74, 16.37], [2.14, 6.23, 17.89], [4.14, 5.03, 20.11], [1.98, 3.7, 21.52], [0.0, 9.97, 6.57], [2.16, 8.73, 8.25], [0.0, 7.48, 10.21], [0.0, 9.97, 12.13], [2.16, 8.72, 13.82], [0.0, 7.48, 16.37], [4.3, 9.96, 17.9], [1.9, 8.72, 20.12], [4.06, 7.56, 21.78], [2.16, 13.71, 6.57], [0.0, 12.46, 8.25], [2.16, 11.21, 10.21], [2.16, 13.7, 12.13], [4.32, 12.46, 13.82], [2.16, 11.21, 16.37], [2.16, 13.7, 17.94], [-0.01, 12.39, 20.13], [2.11, 11.11, 21.75], [0.0, 17.44, 6.57], [2.16, 16.2, 8.25], [0.0, 14.95, 10.21], [0.0, 17.44, 12.13], [2.16, 16.2, 13.82], [0.0, 14.95, 16.37], [0.01, 17.44, 17.89], [2.33, 16.25, 20.11], [0.18, 14.91, 21.52], [2.16, 21.18, 6.57], [0.0, 19.94, 8.25], [2.16, 18.69, 10.21], [2.16, 21.18, 12.13], [0.0, 19.93, 13.82], [2.16, 18.69, 16.37], [2.17, 21.17, 17.9], [0.26, 19.93, 20.12], [2.41, 18.78, 21.79], [3.22, 2.33, 33.64], [3.22, 21.78, 33.55], [3.22, 18.99, 33.88], [3.22, 16.24, 33.57], [1.07, 14.89, 33.08], [1.06, 0.84, 33.38], [1.06, 20.52, 33.08], [1.07, 17.48, 33.07], [3.23, 20.48, 31.5], [3.23, 17.62, 31.43], [3.22, 14.81, 31.39], [3.23, 0.78, 31.45], [1.07, 21.89, 30.85], [1.07, 19.05, 30.82], [1.07, 16.32, 30.75], [1.07, 2.01, 30.76], [3.23, 16.36, 29.22], [3.23, 2.13, 29.2], [3.23, 21.79, 29.18], [3.23, 18.98, 29.19], [1.05, 17.64, 28.48], [1.05, 14.81, 28.54], [1.07, 0.85, 28.51], [1.07, 20.24, 28.37], [3.27, 0.91, 26.94], [3.23, 20.36, 26.84], [3.17, 17.64, 26.82], [3.16, 14.7, 26.92], [1.15, 2.2, 26.22], [1.09, 21.85, 26.2], [1.05, 19.1, 26.1], [0.94, 16.03, 26.18], [3.2, 19.25, 24.5], [3.0, 16.02, 24.73], [3.36, 2.14, 24.48], [3.28, 21.77, 24.47], [1.12, 20.5, 23.89], [0.81, 17.52, 23.92], [0.91, 14.78, 24.0], [1.2, 0.72, 23.92], [3.22, 13.54, 33.64], [3.22, 10.57, 33.55], [3.22, 7.78, 33.88], [3.22, 5.02, 33.57], [1.07, 3.68, 33.08], [1.06, 12.05, 33.38], [1.06, 9.3, 33.08], [1.07, 6.27, 33.07], [3.23, 9.27, 31.5], [3.23, 6.4, 31.43], [3.22, 3.6, 31.39], [3.23, 11.99, 31.45], [1.07, 10.68, 30.85], [1.07, 7.83, 30.82], [1.07, 5.11, 30.75], [1.07, 13.22, 30.76], [3.23, 5.15, 29.22], [3.23, 13.34, 29.2], [3.23, 10.58, 29.18], [3.23, 7.77, 29.19], [1.09, 6.43, 28.48], [1.08, 3.6, 28.54], [1.06, 12.06, 28.51], [1.07, 9.03, 28.37], [3.19, 12.13, 26.94], [3.23, 9.15, 26.84], [3.28, 6.43, 26.82], [3.29, 3.48, 26.92], [0.99, 13.41, 26.22], [1.05, 10.63, 26.19], [1.09, 7.88, 26.1], [1.2, 4.81, 26.18], [3.25, 8.03, 24.5], [3.45, 4.81, 24.73], [3.09, 13.35, 24.48], [3.18, 10.56, 24.46], [1.02, 9.29, 23.89], [1.33, 6.31, 23.92], [1.23, 3.56, 24.0], [0.94, 11.94, 23.92]], "largest_force_eV_per_A": 0.022}, "notes_on_the_results": {"warnings": ["Sb₂Te has few states at its Fermi level, which its faces, strain or doping can therefore move, and it's calculated without spin–orbit coupling. On this k-mesh its slab shows a gap of 0.20 eV, within which that level is unsure, and the standard errors allow half of it."]}, "run_times": ["structure search with the learned potential PET-MAD and D3 (134 atoms): 227 s on 16 vCPUs (AMD EPYC).", "r²SCAN+rVV10 relaxation of a slab in our DFT code, 5 runs (54 to 134 atoms): 57 to 1,429 s each on 16 vCPUs (Intel Xeon).", "r²SCAN+rVV10 single point of a slab in our DFT code, 2 runs (134 atoms): 327 to 398 s each on 60 vCPUs (AMD EPYC, Intel Xeon).", "r²SCAN+rVV10 single point of a slab in our DFT code, 3 runs (54 to 80 atoms): 178 to 547 s each on 16 vCPUs (Intel Xeon)."]}